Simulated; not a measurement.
{"formula": "RbVO2(SeO4)·3H2O", "space_group": "P2_1", "property": "surface energy and band edges", "of": {"face": "(1 0 -1)", "termination": "half a plane of Rb2O2, with H at 0.45 Å beneath it as cut"}, "method": {"name": "r²SCAN on a slab, with HSE06 for the band edges that are marked so", "program": "dft", "known_error": "In our tests on ten faces, ionisation energies were on average 0.4 eV off in HSE06 and 0.8 in r²SCAN, and up to 1.1 and 1.7 too low (MgO), and seven faces' affinities 0.3 and 0.4 eV off on average, and up to 0.9 and 1.2; the surface energy is untested."}, "notes": ["The cut leaves half of one plane on each side, and a face that ends in a whole plane can have very different values.", "The cut breaks 13.0 Rb–O (2.89 to 3.17 Å) and 2.6 V–O (1.99 Å) bonds per nm², besides 2.6 H···O (1.69 Å) hydrogen bonds, for the two new faces together.", "The slab is bare and stoichiometric. A learned potential (PET-OMat) chose its cut and starting positions, from which r²SCAN relaxed it, with its middle held. A reconstruction may have been missed.", "The remaining notes are on the crystal's structure and ground state.", "In a chromate or an alkali metal's vanadate, the gap in r²SCAN can be too wide, as four were by 15 to 23% in our tests."], "caution": "Some of these results are doubtful; see the notes after them.", "structure": {"cell": {"a": 6.376, "b": 9.924, "c": 6.855, "beta": 108.15}, "sites": [["Rb", "2a", 0.1795, 0.0012, 0.1766], ["V", "2a", 0.1239, 0.3469, 0.3886], ["H", "2a", 0.0258, 0.114, 0.6453], ["H", "2a", 0.1872, 0.6162, 0.2774], ["H", "2a", 0.2771, 0.5522, 0.6913], ["H", "2a", 0.3201, 0.4205, 0.8134], ["H", "2a", 0.3925, 0.6782, 0.0878], ["H", "2a", 0.4739, 0.203, 0.6876], ["Se", "2a", 0.4188, 0.8511, 0.7336], ["O", "2a", 0.047, 0.297, 0.1531], ["O", "2a", 0.066, 0.5594, 0.294], ["O", "2a", 0.1655, 0.8778, 0.5705], ["O", "2a", 0.1863, 0.2073, 0.5236], ["O", "2a", 0.2191, 0.4607, 0.6898], ["O", "2a", 0.3773, 0.7112, 0.2157], ["O", "2a", 0.4313, 0.401, 0.415], ["O", "2a", 0.4525, 0.6916, 0.7909], ["O", "2a", 0.4686, 0.9469, 0.9338]], "relaxed_in": "r²SCAN", "starting_structure": "a calculated one from the Materials Project", "slab": {"atoms": 108, "thickness_A": 16.0, "surface_cell": {"a": 7.77, "b": 9.92, "gamma": 90.0}}}, "values": {"surface_energy_J_per_m2": 0.28, "ionisation_energy_eV": 7.09, "electron_affinity_eV": 3.84, "ionisation_energy_hse06_eV": 7.93, "electron_affinity_hse06_eV": 3.33, "gap_at_face_eV": 3.25, "tensile_surface_stress_averaged_over_directions_N_per_m": 0.1, "outer_atoms_move_out_from_slab_middle_A": {"O": -0.02, "Rb": -0.19}}, "ground_state": {"method": "r²SCAN", "program": "dft", "energy_above_hull_meV_per_atom": 1, "magnetic_order": "none"}, "notes_on_the_results": {"notes": ["Relaxing moves H atoms by up to 2.3 Å, so the values are of a face that has rearranged, and may no longer end as it was cut."]}, "run_times": {"this_property": ["The learned potential PET-OMat, first guess at the structure, which DFT may not use (36 atoms): 12 s on 4 vCPUs (AMD EPYC).", "The learned potential PET-OMat, screening and relaxations of candidate slabs, 6 runs: from 1.8 min (at most 128 atoms, 1 face) to 11 min (at most 128 atoms, 12 faces) on 16 vCPUs (AMD EPYC), summing to 29 min.", "r²SCAN relaxation in a fixed cell, 8 runs (6 k-points, cell with vacuum): from 50 s (72 atoms, 9 steps) to 4.0 min (108 atoms, 16 steps) on 16 vCPUs (Intel Xeon), summing to 15 min.", "r²SCAN single point, 22 runs: from 11 s (36 atoms, 36 k-points) to 5.6 min (108 atoms, 72 k-points, cell with vacuum) on 16 vCPUs, summing to 21 min.", "r²SCAN single point with band energies, 4 runs (108 atoms, bands at 14 k-points, cell with vacuum): from 90 s (12 k-points) to 2.2 min (9 k-points) on 16 vCPUs (Intel Xeon), summing to 6.9 min.", "r²SCAN single point with band energies, 2 runs (36 atoms, bands at 1 k-point): 23 s (12 k-points) and 31 s (24 k-points) on 4 vCPUs (Intel Xeon).", "HSE06 single point with band energies (36 atoms, 12 k-points, bands at 1 k-point): 43 s on 16 vCPUs (Intel Xeon).", "HSE06 single point, 4 runs (72 atoms, 4 k-points, cell with vacuum): 64 s to 1.9 min each on 16 vCPUs (Intel Xeon), summing to 5.9 min.", "Together these used 21 vCPU-hours.", "These runs were for 7 cuts of its faces together."]}}